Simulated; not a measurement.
{"material": "amorphous Hf₀.₈Y₀.₂O₁.₉ on monolayer WS₂", "family": "amorphous insulators on monolayer channels", "design": {"channel": "WS2", "host": "Hf", "guest": "Y", "share": 0.2, "nitrogen": 0}, "what": "one cell of amorphous Hf₀.₈Y₀.₂O₁.₉", "formula": "Hf24Y6O57", "method": "Quenched from the melt with the learned potential PET-MAD, which also gave the vibrations, and relaxed with its cell in r²SCAN (our DFT code). The gap with vibrations is from one snapshot, so its difference from the gap at rest is noisy. A gap is at Γ. It passes over one filled level for every 20 anions, and up to as many empty ones that are spread over fewer than ten atoms. The optical permittivity is from r²SCAN in VASP.", "check_against_measurements": {"summary": "This method failed its check, against 20 barriers for holes by photoemission on MoS₂ and WS₂ of one or more layers. A change of insulator was 1.31 eV off (root mean square), where 0.5 was allowed and predicting no change gives 1.28. The values were 1.0 eV off, and the worst, one each of TiO₂ and ZnO, 2.5 eV. Three changes of channel on silica were 0.95 eV off, against 0.57. Six conduction edges by internal photoemission were from 0.4 eV too low to 1.4 eV too high. These figures are from before hydrogen was tethered to the anions in the melt. The channel's gap, which the barrier for electrons subtracts, is unchecked, as are the density, the permittivity and the bonds.", "properties": {}}, "caveats": ["By our own rule, a cell is partly crystallised if its cations' strongest Bragg peak is over half a perfect crystal's. Glassy ones have 0.15 to 0.4 of it, and some lie between.", "The hybrid's gaps of these glasses can miss those of real films by about 2 eV either way. Silica's is 9.9 eV against a measured 8.9 (Afanas'ev and Stesmans, 2000)."], "quench_ps": 13.8, "partly_crystallised": true, "density_g_cm3": 8.553, "optical_permittivity_zz": 4.242, "gap_ev": {"r2scan": 4.53, "hse06": 5.632, "dielectric_dependent_pbe0": 6.262, "dielectric_dependent_pbe0_with_vibrations": 6.224}, "cations": {"Hf": {"anions_around": 6.375, "median_bond_angstrom": 2.108}, "Y": {"anions_around": 8.0, "median_bond_angstrom": 2.358}}, "largest_force_left_ev_angstrom": 0.027, "structure_from_learned_potential": {"lattice_angstrom": [[10.371, 0.0, 0.0], [0.0, 10.371, 0.0], [0.0, 0.0, 10.371]], "sites_fractional": [["O", 0.551, 0.7685, 0.3742], ["Hf", 0.3462, 0.0638, 0.8151], ["O", 0.8476, 0.8631, 0.7937], ["O", 0.0303, 0.467, 0.3302], ["Hf", 0.5396, 0.2495, 0.6402], ["O", 0.9169, 0.3332, 0.1293], ["O", 0.9398, 0.8298, 0.0236], ["O", 0.9511, 0.1043, 0.8354], ["Hf", 0.2702, 0.0773, 0.1433], ["O", 0.4654, 0.226, 0.834], ["Hf", 0.2752, 0.7435, 0.7038], ["Hf", 0.7748, 0.7557, 0.9711], ["O", 0.4335, 0.0396, 0.0009], ["O", 0.6267, 0.084, 0.1673], ["Y", 0.0668, 0.917, 0.8457], ["Hf", 0.8151, 0.7078, 0.666], ["O", 0.9278, 0.5771, 0.7664], ["Hf", 0.5181, 0.8798, 0.5459], ["O", 0.2106, 0.6717, 0.2236], ["O", 0.9789, 0.0724, 0.5453], ["O", 0.4722, 0.5249, 0.2222], ["O", 0.1079, 0.8405, 0.6422], ["Hf", 0.5333, 0.2401, 0.0165], ["O", 0.7298, 0.8599, 0.5556], ["O", 0.8948, 0.3383, 0.6425], ["Y", 0.7708, 0.4284, 0.4991], ["Hf", 0.1583, 0.9796, 0.5075], ["O", 0.3394, 0.6033, 0.8642], ["O", 0.1831, 0.082, 0.3299], ["O", 0.7321, 0.1998, 0.9555], ["O", 0.1554, 0.2457, 0.1432], ["Hf", 0.2754, 0.407, 0.5612], ["Hf", 0.5362, 0.9114, 0.1187], ["O", 0.3845, 0.2444, 0.513], ["Hf", 0.7859, 0.1871, 0.1723], ["O", 0.5742, 0.4435, 0.9603], ["O", 0.1138, 0.5446, 0.0273], ["Hf", 0.7881, 0.044, 0.483], ["O", 0.4327, 0.4304, 0.6657], ["O", 0.1951, 0.0807, 0.6867], ["O", 0.1871, 0.1032, 0.9454], ["O", 0.169, 0.8971, 0.0957], ["O", 0.5937, 0.0335, 0.4445], ["Hf", 0.0434, 0.2309, 0.6805], ["O", 0.1772, 0.5813, 0.6388], ["O", 0.0002, 0.352, 0.8777], ["O", 0.4754, 0.0268, 0.6748], ["O", 0.6543, 0.3998, 0.7095], ["Y", 0.1005, 0.6519, 0.4238], ["O", 0.716, 0.1183, 0.6661], ["Hf", 0.5155, 0.5543, 0.7836], ["Hf", 0.1064, 0.5194, 0.8222], ["O", 0.399, 0.2361, 0.1509], ["O", 0.933, 0.7023, 0.244], ["O", 0.8267, 0.919, 0.3263], ["O", 0.6255, 0.291, 0.4707], ["O", 0.6693, 0.7427, 0.139], ["O", 0.8145, 0.5597, 0.0322], ["Hf", 0.765, 0.0446, 0.832], ["Hf", 0.9719, 0.5282, 0.158], ["O", 0.6637, 0.9212, 0.955], ["O", 0.3235, 0.8538, 0.52], ["Y", 0.0507, 0.2517, 0.3261], ["Hf", 0.2394, 0.7159, 0.0314], ["Hf", 0.7574, 0.7269, 0.3731], ["Hf", 0.0344, 0.2112, 0.0035], ["O", 0.1897, 0.3564, 0.7377], ["Hf", 0.3916, 0.6683, 0.3012], ["O", 0.0872, 0.8568, 0.3749], ["O", 0.3065, 0.5553, 0.433], ["O", 0.1254, 0.2925, 0.5119], ["Y", 0.495, 0.1866, 0.3358], ["O", 0.6877, 0.6144, 0.5506], ["Y", 0.7979, 0.4203, 0.8508], ["O", 0.6452, 0.3265, 0.1739], ["O", 0.752, 0.5387, 0.3019], ["O", 0.4098, 0.987, 0.2479], ["O", 0.1284, 0.7158, 0.8597], ["Hf", 0.6403, 0.5193, 0.1418], ["Hf", 0.9935, 0.888, 0.2067], ["O", 0.6909, 0.6487, 0.8219], ["O", 0.4147, 0.7569, 0.1034], ["O", 0.4741, 0.7247, 0.6781], ["O", 0.8383, 0.1957, 0.3566], ["O", 0.9077, 0.6743, 0.4981], ["O", 0.2971, 0.8786, 0.8449], ["O", 0.9438, 0.0754, 0.1241]]}, "structure_after_r2scan": {"lattice_angstrom": [[10.726, 0.026, 0.179], [0.026, 10.206, 0.028], [0.179, 0.028, 10.164]], "sites_fractional": [["O", 0.5542, 0.7787, 0.3661], ["Hf", 0.342, 0.0686, 0.8132], ["O", 0.8534, 0.863, 0.7848], ["O", 0.0084, 0.4614, 0.3388], ["Hf", 0.5403, 0.2498, 0.6385], ["O", 0.9098, 0.3275, 0.1287], ["O", 0.9371, 0.8393, 0.0178], ["O", 0.957, 0.1023, 0.8384], ["Hf", 0.2728, 0.0815, 0.145], ["O", 0.4624, 0.2293, 0.8359], ["Hf", 0.2824, 0.7376, 0.7027], ["Hf", 0.7811, 0.755, 0.9685], ["O", 0.4325, 0.0334, 0.997], ["O", 0.6218, 0.0853, 0.1616], ["Y", 0.0735, 0.9133, 0.8464], ["Hf", 0.8103, 0.7091, 0.6608], ["O", 0.9237, 0.5837, 0.7681], ["Hf", 0.5187, 0.8855, 0.5406], ["O", 0.2177, 0.6601, 0.2307], ["O", 0.9818, 0.0757, 0.5356], ["O", 0.4814, 0.5305, 0.2431], ["O", 0.1159, 0.8318, 0.6422], ["Hf", 0.5356, 0.238, 0.0147], ["O", 0.72, 0.8605, 0.5562], ["O", 0.8974, 0.3368, 0.638], ["Y", 0.7746, 0.4213, 0.4894], ["Hf", 0.16, 0.972, 0.5056], ["O", 0.3542, 0.6109, 0.8719], ["O", 0.1781, 0.0746, 0.3261], ["O", 0.733, 0.2027, 0.9534], ["O", 0.1517, 0.2491, 0.1493], ["Hf", 0.28, 0.403, 0.5699], ["Hf", 0.5345, 0.9103, 0.1189], ["O", 0.3866, 0.2412, 0.5167], ["Hf", 0.7822, 0.1827, 0.173], ["O", 0.5743, 0.4447, 0.9626], ["O", 0.1014, 0.5405, 0.0334], ["Hf", 0.7888, 0.0431, 0.4852], ["O", 0.4341, 0.4318, 0.6691], ["O", 0.191, 0.0781, 0.6844], ["O", 0.1894, 0.1041, 0.9491], ["O", 0.1692, 0.8895, 0.0939], ["O", 0.6028, 0.0448, 0.4436], ["Hf", 0.0439, 0.2311, 0.68], ["O", 0.1763, 0.5768, 0.646], ["O", 0.9909, 0.3496, 0.8758], ["O", 0.4723, 0.0341, 0.6696], ["O", 0.6547, 0.3993, 0.7073], ["Y", 0.0975, 0.64, 0.4281], ["O", 0.7172, 0.1182, 0.6694], ["Hf", 0.5203, 0.5564, 0.7824], ["Hf", 0.0916, 0.5203, 0.8246], ["O", 0.3976, 0.2396, 0.1476], ["O", 0.9316, 0.7046, 0.2363], ["O", 0.8294, 0.9222, 0.3248], ["O", 0.6173, 0.3052, 0.466], ["O", 0.6693, 0.7412, 0.1364], ["O", 0.8115, 0.5568, 0.0272], ["Hf", 0.7755, 0.0449, 0.8334], ["Hf", 0.9552, 0.5227, 0.162], ["O", 0.6702, 0.9231, 0.9545], ["O", 0.3287, 0.852, 0.5119], ["Y", 0.0418, 0.2432, 0.3362], ["Hf", 0.2448, 0.7064, 0.0372], ["Hf", 0.7564, 0.7267, 0.3674], ["Hf", 0.038, 0.2132, 0.0079], ["O", 0.1861, 0.3518, 0.7467], ["Hf", 0.39, 0.6767, 0.3123], ["O", 0.086, 0.848, 0.3754], ["O", 0.3056, 0.558, 0.444], ["O", 0.1334, 0.2966, 0.5101], ["Y", 0.4979, 0.1954, 0.333], ["O", 0.6922, 0.6133, 0.5391], ["Y", 0.7946, 0.4164, 0.8469], ["O", 0.6442, 0.325, 0.1762], ["O", 0.7599, 0.5366, 0.2911], ["O", 0.4092, 0.9921, 0.2522], ["O", 0.1389, 0.7103, 0.8653], ["Hf", 0.6362, 0.5212, 0.1419], ["Hf", 0.998, 0.8878, 0.2051], ["O", 0.6892, 0.6517, 0.8204], ["O", 0.4131, 0.7576, 0.1101], ["O", 0.4772, 0.726, 0.6713], ["O", 0.8287, 0.2026, 0.3613], ["O", 0.9062, 0.684, 0.4926], ["O", 0.2964, 0.8812, 0.8359], ["O", 0.946, 0.0777, 0.13]]}, "run_times": ["r²SCAN and HSE06 on the channel in our DFT code, 2 runs (3 to 12 atoms): 22 to 28 s each on 16 vCPUs (AMD EPYC, Intel Xeon).", "melt, quench and vibrations of the glass with PET-MAD, 6 runs (87 atoms): 1,227 to 1,283 s each on 4 vCPUs (AMD EPYC).", "r²SCAN relaxation of the glass in our DFT code, 6 runs (87 atoms): 89 to 566 s each on 16 vCPUs (AMD EPYC, Intel Xeon).", "levels of the glass in our DFT code, once with HSE06 and twice with dielectric-dependent PBE0, 6 runs (87 atoms): 328 to 394 s each on 16 vCPUs (AMD EPYC).", "melt and quench of the film with PET-MAD, 16 runs (128 atoms): 2,084 to 2,881 s each on 4 vCPUs (AMD EPYC).", "relaxation of the sheet on the film with PET-MAD and D3, 16 runs (164 atoms): 199 to 629 s each on 4 vCPUs (AMD EPYC, Intel Xeon).", "r²SCAN+rVV10 relaxation of the stack in our DFT code, 16 runs (164 atoms): 78 to 240 s each on 16 vCPUs (AMD EPYC, Intel Xeon)."]}